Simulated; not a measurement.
{"formula": "HgTc2O8", "space_group": "P-3m1", "property": "effective masses", "method": {"name": "r²SCAN+rVV10 without spin–orbit coupling or phonons, as the bare bands' conductivity masses, averaged over each edge's carriers at 300 K", "program": "The DFT code and BoltzTraP2 26.3.1"}, "notes": ["A carrier's mass is the harmonic mean over directions.", "The distance to the next band is the least at one k-point, among the states within 0.1 eV of the edge.", "Spin–orbit coupling on its heavy atoms can change the masses markedly.", "Coordinates of k are in the reciprocal axes of the conventional cell.", "The remaining notes are on the crystal's structure and ground state.", "The gap in r²SCAN+rVV10 is typically 20 to 30% too narrow, by our tests.", "With spin–orbit coupling a gap in r²SCAN+rVV10 is usually too narrow, so it needn't be nearer the real one than the gap without."], "caution": "Some of these results are doubtful; see the notes after them.", "structure": {"cell": {"a": 6.262, "c": 4.829}, "sites": [["Hg", "1a", 0, 0, 0], ["Tc", "2d", "1/3", "2/3", 0.352], ["O", "2d", "1/3", "2/3", 0.702], ["O", "6i", 0.182, 0.818, 0.2456]], "relaxed_in": "r²SCAN+rVV10", "starting_structure": "a calculated one from the Open Quantum Materials Database"}, "values": {"electron_mass_mₑ": 3.3, "electron_masses_by_direction_mₑ": {"in the ab plane": 2.2, "along c": 39}, "electron_density_of_states_mass_mₑ": 9.6, "effective_density_of_conduction_states_at_300_K_per_cm3": 7.5e+20, "conduction_bottom_at": "near k = (0.33, 0.33, 0.46)", "distance_to_the_next_conduction_band_eV": 0.09, "hole_mass_mₑ": 3.0, "hole_masses_by_direction_mₑ": {"in the ab plane": 2.4, "along c": 6.4}, "hole_density_of_states_mass_mₑ": 7.2, "effective_density_of_valence_states_at_300_K_per_cm3": 4.9e+20, "valence_top_at": "A", "distance_to_the_next_valence_band_eV": 0.0}, "ground_state": {"method": "r²SCAN+rVV10", "program": "dft", "energy_above_hull_meV_per_atom": 0, "magnetic_order": "none"}, "notes_on_the_results": {"notes": ["Two bands meet at the valence top, to within 5 meV.", "The remaining notes are on the crystal's structure and ground state.", "The crystal's relaxation began in space group P-3 with 11 atoms in the primitive cell, and ended within 0.03 Å of the higher symmetry of space group P-3m1."], "on_the_method": {"known_error": "We have no test on bands as narrow as its electrons' and holes', whose masses depend strongly on the functional, and whose real carriers often hop as small polarons."}}, "run_times": {"this_property": ["r²SCAN+rVV10 single point with band energies, 2 runs (11 atoms, 80 k-points): 8 s (bands at 1 k-point) and 14 s (bands at 58 k-points) on 4 vCPUs (Intel Xeon).", "r²SCAN+rVV10 single point with band energies, 4 runs (11 atoms, 80 k-points): from 4 s (bands at 268 k-points) to 15 s (bands at 320 k-points) on 16 vCPUs, summing to 30 s.", "BoltzTraP2, band interpolation and Boltzmann transport (11 atoms, 11 bands, 578 irreducible k-points): 13 s on 4 vCPUs (Intel Xeon).", "Together these used 10 vCPU-minutes."]}}